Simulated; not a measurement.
{"formula": "Tl3PbI5", "space_group": "P2_12_12_1", "property": "spin–orbit splittings at the band edges", "method": {"name": "r²SCAN with spin–orbit coupling", "program": "dft", "known_error": "In our tests on 11 semiconductors with no atom heavier than tellurium, r²SCAN's split-off energies were typically 5% under the measured ones (in Carrier and Wei, arXiv:cond-mat/0403409), while its gaps are usually too narrow, and its spin splittings have had only one test against measurement (Sakano et al., arXiv:1205.3005)."}, "notes": ["The bands, and so the gap, were made self-consistent with spin–orbit coupling, with no atom moved.", "Coordinates of k are in the reciprocal axes of the conventional cell.", "The remaining notes are on the crystal's structure and ground state.", "Without spin–orbit coupling, the gap in r²SCAN+rVV10 of a halide of Tl or Pb is typically about 10% too narrow.", "With spin–orbit coupling a gap in r²SCAN+rVV10 is usually too narrow, so it needn't be nearer the real one than the gap without."], "caution": "The crystal's structure or ground state is in some doubt; see the notes after the results.", "values": {"r²SCAN_gap_without_the_coupling_eV": 2.84, "r²SCAN_gap_with_the_coupling_eV": 2.19, "valence_top_at": "near k = (0.25, 0.42, 0)", "conduction_bottom_at": "near k = (0.33, 0.4, 0.02)", "valence_spin_splitting_meV": 24, "conduction_spin_splitting_meV": 140}, "structure": {"cell": {"a": 8.891, "b": 9.638, "c": 16.125}, "sites": [["Tl", "4a", 0.059, 0.0944, 0.2877], ["Tl", "4a", 0.075, 0.1711, 0.9747], ["Tl", "4a", 0.2182, 0.7026, 0.0554], ["Pb", "4a", 0.0733, 0.5446, 0.7947], ["I", "4a", 0.0862, 0.9979, 0.5235], ["I", "4a", 0.083, 0.8537, 0.8669], ["I", "4a", 0.0955, 0.4432, 0.3912], ["I", "4a", 0.2337, 0.2118, 0.7766], ["I", "4a", 0.2284, 0.3445, 0.1472]], "relaxed_in": "r²SCAN+rVV10", "starting_structure": "a calculated one from the Materials Project"}, "ground_state": {"method": "r²SCAN+rVV10", "program": "dft", "energy_above_hull_meV_per_atom": 4, "magnetic_order": "none"}, "notes_on_the_results": {"notes": ["Without the coupling, neither edge is a threefold level that lies clear of the other bands, so no split-off energy is given.", "Spins at the valence edge: the band's two branches lie 24 meV apart. The edge lies 0.185 Å⁻¹ from the zone-boundary point k = (0, 0.5, 0), where time reversal makes them meet, and 51 meV higher than the band there. That is more than the splitting, so the edge has been moved by something else, and no linear coefficient describes it. Close to that point the band's branches part by 2αk, with α of 0.54 eV Å along [0 1 0] and next to nothing across it, which doesn't count as the edge's.", "Spins at the conduction edge: the next level's spin isn't opposed to the edge's. The edge and the nearest level with an opposed spin lie 139 meV apart. The edge lies 0.136 Å⁻¹ from the zone-boundary point k = (0.5, 0.5, 0), where time reversal makes them meet, and 79 meV lower than the band there. At that point the level is fourfold, or nearly, so no one linear coefficient describes it. In the directions that were tried, a step of 0.004 Å⁻¹ parts the two levels nearest the gap as an α of up to 0.37 eV Å would, which doesn't count.", "The remaining notes are on the crystal's structure and ground state.", "The ground state's band edges weren't searched for again with spin–orbit coupling, so its gap with that may be too wide."]}, "run_times": {"this_property": ["r²SCAN single point (36 atoms, 8 k-points): 52 s on 4 vCPUs (Intel Xeon).", "r²SCAN single point (36 atoms, 36 k-points): 50 s on 16 vCPUs (Intel Xeon).", "r²SCAN single point with band energies, 3 runs (36 atoms, 8 k-points): from 21 s (bands at 10 k-points) to 65 s (bands at 29 k-points) on 16 vCPUs, summing to 2.5 min.", "r²SCAN+SOC single point with band energies (36 atoms, 8 k-points, with a search for the band edges over many further k-points): 19 min on 16 vCPUs (Intel Xeon).", "Together these used 6.1 vCPU-hours."]}}